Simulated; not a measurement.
{"formula": "PuO2", "space_group": "Fm-3m", "property": "relaxed structure and formation energy", "method": {"name": "r²SCAN+U (U = 1 eV on Pu)", "program": "dft", "known_error": "On 18 oxides and halides of Np and Pu in our tests, each left out of the fit of its elements' energies, it missed measured formation enthalpies by 0.04 eV per atom on average, but, partly against estimated enthalpies, it put some halides 0.05 to 0.27 too low."}, "notes": ["A learned potential took the relaxation's first steps, and DFT finished it. No distortion of lower symmetry was looked for, except any that an order of spins or orbitals brings, so the crystal may be unstable against one.", "The values with spin–orbit coupling rest on a further run, with no atom moved and the spins started along c. All the others leave it out.", "The hull is built from a list of measured and predicted phases of these elements, in the same method. Most of those were relaxed by a learned potential and then loosely by DFT, which in a few left the potential's cell as it was.", "The energies of the metals with a U, and of O₂, F₂ and Cl₂, each have a shift that is fitted to measured formation enthalpies.", "The density takes Pu's mass number as 244.", "The formation energy is relative to Pu's fitted energy and O₂'s fitted energy.", "The moments on plutonium are the spins alone, without the orbital moment, which opposes the spin and is usually as large or larger. The real moments on plutonium, and their order, may be quite different, or they may vanish.", "Plutonium has no stable isotope, so this crystal is radioactive.", "Its gap is called direct or indirect in the zone of the magnetic cell, which is twice as large as the crystal's primitive cell and folds its bands.", "The formation energy isn't corrected for spin–orbit coupling.", "In our tests on NpO₂ and PuO₂, the gap in r²SCAN+U was 0.9 to 1.4 eV too narrow (against the measured gaps in McCleskey et al., J. Appl. Phys. 113, 013515, 2013).", "With spin–orbit coupling a gap in r²SCAN+U is usually too narrow, so it needn't be nearer the real one than the gap without.", "r²SCAN+U can choose the wrong magnetic order, or give one to a crystal that really has none."], "caution": "Some of these results are doubtful; see the notes after them.", "values": {"formation_energy_eV_per_atom": -3.613, "energy_above_hull_meV_per_atom": 0, "band_gap_eV": 1.89, "gap_is_direct": false, "least_direct_gap_eV": 2.02, "density_g_per_cm3": 11.57, "volume_Å3_per_atom": 13.2, "magnetic_order": "antiferromagnetic", "kind_of_order_is_decided_in_this_method": true, "net_moment_μB_per_formula_unit": 0.0, "band_gap_with_spin_orbit_eV": 1.71, "dimensions_of_bonding": 3, "is_polar": false, "nearest_neighbours_Å": {"Pu–O": 2.34}, "neighbours": {"Pu": "8 O at 2.34 Å [PuO₈ cube]", "O": "4 Pu at 2.34 Å"}, "shortest_distances_of_other_pairs_Å": {"Pu–Pu": 3.83}, "lowest_mixture_of_other_formulas": [{"formula": "Pu13O24", "space_group": "P1", "share_of_atoms": 0.726, "formation_energy_eV_per_atom": -3.589, "structure_is_by_analogy": true}, {"formula": "Pu2O5", "space_group": "C2/c", "share_of_atoms": 0.275, "formation_energy_eV_per_atom": -3.007, "structure_is_by_analogy": true}], "energy_above_that_mixture_meV_per_atom": -184}, "measured": ["Measured at an unlisted temperature: a = 5.396 Å (Wyckoff, Crystal Structures, volume 1, 1963; COD 9009036). The relaxed volume is 0.8% larger.", "The measured enthalpy of formation is −3.648 eV per atom, at 298 K, by calorimetry, taken here to be of the form with space group Fm-3m (quoted by Guéneau et al., Journal of Nuclear Materials, 2008).", "The measured optical gap is 2.8 ± 0.1 eV, from a fit that assumes a direct gap, at room temperature, by optical absorption, on an epitaxial film, taken here to be of the form with space group Fm-3m (McCleskey et al., Journal of Applied Physics, 2013).", "Measurements find no magnetic order, from 4 to 1,000 K, by neutron scattering and NMR (quoted by Chen and Kaltsoyannis, The Journal of Physical Chemistry C, 2022).", "The measured bulk modulus is 225 GPa, at room temperature, from the speeds of sound (quoted by Calabrese, International Conference Nuclear Energy for New Europe, 2022).", "Another published value of the bulk modulus is 178 GPa (quoted by Lu et al., arXiv:1208.3746, 2012).", "The measured isotropic shear modulus is 95 GPa, at room temperature, from the speeds of sound (quoted by Calabrese, International Conference Nuclear Energy for New Europe, 2022).", "The measured isotropic Young's modulus is 249 GPa, at room temperature, from the speeds of sound (quoted by Calabrese, International Conference Nuclear Energy for New Europe, 2022).", "The measured isotropic Poisson's ratio is 0.319, at room temperature, from the speeds of sound (quoted by Calabrese, International Conference Nuclear Energy for New Europe, 2022).", "The measured melting point is 3050 ± 59 K, by laser heating and pyrometry (Böhler et al., Journal of Nuclear Materials, 2014).", "The measured standard entropy is 22.04 J/(K·mol of atoms), at 298 K (assessed by Konings et al., Journal of Physical and Chemical Reference Data, 2014).", "The measured highest Raman-active phonon that isn't an LO mode is 478 cm⁻¹, at 298 K, by Raman spectroscopy, on a polycrystal (Naji et al., arXiv:1603.03256, 2016).", "A measured enthalpy of formation is usually for about 298 K, and from the elements in their standard states. It includes zero-point motion and the heat that the compound and its elements take up from 0 K, which a calculated formation energy leaves out.", "Measured: density 11.46 g/cm³ (theoretical density).", "Measured: density 11.46 g/cm³ (298 K).", "Measured: density 11.46 g/cm³ (fcc).", "Measured: formation enthalpy -1058.7 kJ/mol (298 K).", "Measured: formation enthalpy -1058.1 kJ/mol.", "Measured: formation enthalpy -1056 kJ/mol (298 K).", "Measured: volume 13.09 Å³/atom (diffraction)."], "structure": {"cell": {"a": 5.411}, "sites": [["Pu", "4a", 0, 0, 0], ["O", "8c", 0.25, 0.25, 0.25]], "relaxed_in": "r²SCAN+U (U = 1 eV on Pu)", "before_relaxation": {"source": "a measured one from the Crystallography Open Database", "space_group": "Fm-3m", "cell": {"a": 5.396}, "sites": [["Pu", "4a", 0, 0, 0], ["O", "8c", 0.25, 0.25, 0.25]]}}, "notes_on_the_results": {"notes": ["Learned potentials relaxed some other structures of this formula and put them higher, and DFT didn't calculate them. The nearest is in space group P4_2/mnm, and is estimated to lie about 200 meV per atom higher.", "The relaxed crystal is itself among the listed phases, one from the Materials Project, and the Materials Project or the COD lists a sample in its space group.", "An order of the f orbitals strains the crystal by up to 0.8% and shifts atoms by up to 0.03 Å, which is averaged out in the structure that is given. Before that averaging, Pu has 8 O (6 at 2.33 and 2 at 2.39 Å).", "Occupations of the f shells' natural orbitals, out of 1 for each spin, with U = 1 eV on Pu: Pu, majority 0.99 × 4, 0.20, 0.10 × 2 and minority 0.15, 0.06 × 3, 0.04 × 3. These 5f orbitals are found without spin–orbit coupling, which would mix them, so the real states are combinations of them.", "The electrons with a U may settle in several states, and this is the lowest that a search found in this cell. The orbitals with a U have less symmetry than the starting structure, and the atoms were free to follow."]}, "run_times": {"relaxation_and_ground_state": ["r²SCAN+U single point, 21 runs (spin-polarised): from 3 s (3 atoms, 6×6×6 k-mesh) to 65 s (12 atoms, 108 k-points, light settings) on 4 vCPUs, summing to 6.0 min.", "r²SCAN+U search for the lowest filling of the orbitals, 3 runs (spin-polarised, light settings): from 8 s to 15 s (both of those: 3 atoms, 4×4×4 k-mesh) on 4 vCPUs (Intel Xeon), summing to 31 s.", "r²SCAN+U relaxation, 4 runs (3 atoms, spin-polarised): from 13 s (432 k-points, 4 steps) to 1.9 min (8×8×8 k-mesh, 10 steps) on 4 vCPUs (Intel Xeon), summing to 3.5 min.", "r²SCAN+U relaxation (6 atoms, 512 k-points, spin-polarised, 5 steps): 31 s on 16 vCPUs (Intel Xeon).", "r²SCAN+U single point with band energies, 4 runs (6 atoms, spin-polarised): from 19 s (108 k-points, bands at 9 k-points) to 28 s (512 k-points, bands at 100 k-points) on 4 vCPUs, summing to 92 s.", "r²SCAN+U+SOC single point with band energies (6 atoms, 108 k-points, bands at 9 k-points): 2.0 min on 4 vCPUs (Intel Xeon).", "r²SCAN+U+SOC single point with band energies (6 atoms, 108 k-points, with a search for the band edges over many further k-points): 2.3 min on 16 vCPUs (Intel Xeon).", "Together these used 99 vCPU-minutes."]}}